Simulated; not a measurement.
{"formula": "RbCrCl3", "space_group": "C2/c", "property": "electric field gradients and quadrupole couplings", "method": {"name": "r²SCAN+U+rVV10 (U = 1 eV on Cr)", "program": "dft", "known_error": "In our tests on 74 crystals, none a known magnet or with a U, 83 quadrupole couplings lay typically 10% from the measured ones, but small ones can be far off, and in four salts with nearly degenerate d orbitals Fe's Mössbauer splittings were mostly 1.6 to 3 times too large."}, "notes": ["The gradients are for atoms at rest. Vzz is the tensor's principal value of largest size. A coupling is the size of eQVzz/h, for the isotope's tabulated quadrupole moment Q (Stone, IAEA, INDC(NDS)-0833, 2021). A site's number counts its element's sites in the structure's order.", "The gradients are those of the magnetic state, whose order, uneven filling of the orbitals or slight distortion can give a site a gradient or an asymmetry that the structure's symmetry forbids. Where it makes a site's atoms differ, the largest is given. An NQR line leaves out the hyperfine field of that order, which would split it.", "The remaining notes are on the crystal's structure and ground state.", "In our tests on five chlorides and bromides, the gap in r²SCAN with a U was up to 1.5 eV too narrow.", "r²SCAN+U+rVV10 can choose the wrong magnetic order, or give one to a crystal that really has none."], "caution": "The crystal's structure or ground state is in some doubt; see the notes after the results.", "structure": {"cell": {"a": 12.089, "b": 6.941, "c": 12.392, "beta": 93.18}, "sites": [["Rb", "8f", 0.166, 0.4816, 0.3712], ["Cr", "4a", 0, 0, 0], ["Cr", "4e", 0, 0.9653, 0.25], ["Cl", "8f", 0.0789, 0.2137, 0.1399], ["Cl", "8f", 0.0842, 0.2738, 0.6428], ["Cl", "8f", 0.1674, 0.0145, 0.9073]], "relaxed_in": "r²SCAN+U+rVV10 (U = 1 eV on Cr)", "starting_structure": "a calculated one from the Materials Project"}, "values": {"sites": {"Rb": {"Vzz_1e21_V_per_m2": 2.37, "asymmetry": 0.7, "isotope": "87Rb", "quadrupole_coupling_size_MHz": 7.66, "highest_NQR_line_MHz": 4.13}, "Cr1": {"Vzz_1e21_V_per_m2": -6.24, "asymmetry": 0.39, "isotope": "53Cr", "quadrupole_coupling_size_MHz": 22.6, "highest_NQR_line_MHz": 11.6}, "Cr2": {"Vzz_1e21_V_per_m2": -6.72, "asymmetry": 0.03, "isotope": "53Cr", "quadrupole_coupling_size_MHz": 24.4, "highest_NQR_line_MHz": 12.2}, "Cl1": {"Vzz_1e21_V_per_m2": -7.4, "asymmetry": 0.19, "Vzz_axis": "at 86° to its shortest bond (to Cr)", "isotope": "35Cl", "quadrupole_coupling_size_MHz": 14.6, "highest_NQR_line_MHz": 7.36}, "Cl2": {"Vzz_1e21_V_per_m2": 6.22, "asymmetry": 0.75, "Vzz_axis": "towards a neighbouring Cr", "isotope": "35Cl", "quadrupole_coupling_size_MHz": 12.3, "highest_NQR_line_MHz": 6.69}, "Cl3": {"Vzz_1e21_V_per_m2": 6.34, "asymmetry": 0.63, "Vzz_axis": "towards a neighbouring Cr", "isotope": "35Cl", "quadrupole_coupling_size_MHz": 12.5, "highest_NQR_line_MHz": 6.67}}}, "ground_state": {"method": "r²SCAN+U+rVV10", "program": "dft", "energy_above_hull_meV_per_atom": 0, "magnetic_order": "ferrimagnetic"}, "notes_on_the_results": {"notes": ["By Löwdin's projections, Cl1's p orbital along the axis of Vzz holds 1.94 electrons, and the two across it 1.82 each on average; Cl2's p orbital along the axis of Vzz holds 1.79 electrons, and the two across it 1.92 each on average; Cl3's p orbital along the axis of Vzz holds 1.79 electrons, and the two across it 1.92 each on average. These counts move charge from anions to cations, so they compare only between sites with like neighbours, and to about 0.03 electron. In our tests an imbalance of under 0.2 electron followed the gradient poorly.", "The remaining notes are on the crystal's structure and ground state.", "Its opposed Cr moments are equal, as in an antiferromagnet, and it counts as ferrimagnetic only because no symmetry relates their sites.", "The electrons with a U may settle in several states, and this is the lowest that a search found in this cell."]}, "run_times": {"this_property": ["r²SCAN+U+rVV10 single point with electric field gradients (20 atoms, 100 k-points, spin-polarised): 50 s on 16 vCPUs (AMD EPYC).", "r²SCAN+U+rVV10 single point (20 atoms, 100 k-points, spin-polarised): 55 s on 16 vCPUs (AMD EPYC).", "Together these used 28 vCPU-minutes."]}}